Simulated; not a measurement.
{"formula": "ZrAuAl", "space_group": "Pnma", "property": "Mössbauer parameters", "of": {"nucleus": "197Au"}, "method": {"name": "r²SCAN", "program": "dft", "known_error": "Those of linear gold(I) were 11 to 38% too small, and those of square-planar gold(III) up to 1.9 mm/s off, most of all where the measured one is near zero. These runs use the DFT code's usual PAW data, as the ground state did."}, "notes": ["The hyperfine field rests on the calculated magnetic order, leaves out its orbital and dipolar parts, which can be as large, and isn't given as a value. It has hardly been tested at this nucleus, and may be several times off.", "Spin–orbit coupling is left out, which can move the gradients at and beside Au. In our tests it moved some heavy elements' by next to nothing, and Bi's in Bi₂Se₃ by over half.", "The gradients are those of the magnetic state, whose order, uneven filling of the orbitals or slight distortion can give a site a gradient or an asymmetry that the structure's symmetry forbids.", "The line was fitted to shifts from −1.47 to +2.45 mm/s, so one outside that range may be further off."], "caution": "The crystal's structure or ground state is in some doubt; see the notes after the results.", "structure": {"cell": {"a": 6.74, "b": 4.311, "c": 7.631}, "sites": [["Zr", "4c", 0.0057, 0.25, 0.2035], ["Au", "4c", 0.2894, 0.25, 0.9098], ["Al", "4c", 0.1905, 0.25, 0.5846]], "relaxed_in": "r²SCAN", "starting_structure": "a calculated one from the Alexandria database"}, "values": {"sites": {"Au": {"isomer_shift_mm_per_s": null, "quadrupole_splitting_mm_per_s": 1.35, "Vzz_1e21_V_per_m2": 12.6, "asymmetry": 0.27, "Vzz_axis": "at 71° to its shortest bond (to Al)", "contact_hyperfine_field_T": null}}}, "ground_state": {"method": "r²SCAN", "program": "dft", "energy_above_hull_meV_per_atom": 0, "magnetic_order": "ferromagnetic"}, "notes_on_the_results": {"notes": ["The parameters are for atoms at rest. Velocities are for the γ ray of 77.3 keV. The splitting has the sign of eQVzz, for the ground level's tabulated quadrupole moment Q of +547 mb (Stone, IAEA, INDC(NDS)-0833, 2021).", "At Au the isomer shift comes out as +4.95 mm/s.", "At Au the calculation gives a contact hyperfine field of −34.4 T, counted as positive along the crystal's net spin moment.", "By Löwdin's projections in the DFT code, Au's d orbitals hold 9.48 electrons, and dxy + dx²−y² − (dxz + dyz)/2 − dz² is −0.03, with z along the axis of Vzz. These counts move charge from anions to cations, so they compare only between sites with like neighbours, and to about 0.03 electron. A positive imbalance makes Vzz more positive, but uneven p orbitals, which aren't counted, often outweigh it.", "The isomer shift is against a source in Pt, from the density at the nucleus by a straight line that is fitted to the measured shifts of 12 sites. It misses those by nearly a fifth of their range, so the shift isn't given as a value.", "The remaining notes are on the crystal's structure and ground state.", "DFT often gives a metal weak moments that the real one lacks, so this one's may not be real."]}, "run_times": {"this_property": ["r²SCAN single point with electric field gradients (12 atoms, 840 k-points, spin-polarised): 7.9 min on 4 vCPUs (Intel Xeon).", "r²SCAN single point with electric field gradients on a coarser k-mesh as a check (12 atoms, 400 k-points, spin-polarised): 91 s on 4 vCPUs (Intel Xeon).", "r²SCAN single point (12 atoms, 384 k-points, spin-polarised): 50 s on 16 vCPUs (AMD EPYC).", "Together these used 51 vCPU-minutes."]}}